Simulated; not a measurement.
{"formula": "Tl6Br5F", "space_group": "C2/m", "property": "effective masses", "method": {"name": "r²SCAN+rVV10 without spin–orbit coupling or phonons, as the bare bands' conductivity masses, averaged over each edge's carriers at 300 K", "program": "The DFT code and BoltzTraP2 26.3.1", "known_error": "Without spin–orbit coupling, masses in compounds of Tl, Pb, Bi, Po or At can be far off, and in our tests on two lead chalcogenides were about four times the measured ones or more."}, "notes": ["A carrier's mass is the harmonic mean over directions.", "The distance to the next band is the least at one k-point, among the states within 0.1 eV of the edge.", "Spin–orbit coupling on its heavy atoms can change the masses markedly.", "Coordinates of k are in the reciprocal axes of the conventional cell.", "The remaining notes are on the crystal's structure and ground state.", "Without spin–orbit coupling, the gap in r²SCAN+rVV10 of a halide of Tl or Pb is typically about 10% too narrow.", "With spin–orbit coupling a gap in r²SCAN+rVV10 is usually too narrow, so it needn't be nearer the real one than the gap without."], "values": {"electron_mass_mₑ": 0.31, "electron_masses_by_direction_mₑ": {"at 5° from [101]": 0.23, "along b": 0.3, "at 7° from [10−1]": 0.49}, "electron_density_of_states_mass_mₑ": 0.31, "effective_density_of_conduction_states_at_300_K_per_cm3": 4.3e+18, "conduction_bottom_at": "Γ", "distance_to_the_next_conduction_band_eV": 0.76, "hole_mass_mₑ": 0.47, "hole_masses_by_direction_mₑ": {"at 9° from [10−1]": 0.35, "at 11° from [101]": 0.47, "along b": 0.68}, "hole_density_of_states_mass_mₑ": 0.66, "effective_density_of_valence_states_at_300_K_per_cm3": 1.4e+19, "valence_top_at": "zone-boundary point k = (0, 1, 0)", "distance_to_the_next_valence_band_eV": 0.41}, "structure": {"cell": {"a": 7.553, "b": 14.17, "c": 7.802, "beta": 112.74}, "sites": [["Tl", "4i", 0.3113, 0, 0.7404], ["Tl", "8j", 0.2165, 0.3487, 0.7229], ["Br", "2a", 0, 0, 0], ["Br", "4g", 0, 0.3051, 0], ["Br", "4h", 0, 0.1492, 0.5], ["F", "2d", 0, 0.5, 0.5]], "relaxed_in": "r²SCAN+rVV10", "starting_structure": "a calculated one from the Alexandria database"}, "ground_state": {"method": "r²SCAN+rVV10", "program": "dft", "energy_above_hull_meV_per_atom": 52, "magnetic_order": "none"}, "notes_on_the_results": {"notes": ["The valence band comes within 0.02 eV of its top at Γ too."]}, "run_times": {"this_property": ["r²SCAN+rVV10 single point with band energies, 6 runs (12 atoms, 3×3×3 k-mesh): from 8 s (bands at 46 k-points) to 22 s (bands at 320 k-points) on 16 vCPUs (Intel Xeon), summing to 98 s.", "BoltzTraP2, band interpolation and Boltzmann transport (12 atoms, 3 bands, 714 irreducible k-points): 19 s on 4 vCPUs (AMD EPYC).", "Together these used 27 vCPU-minutes."]}}